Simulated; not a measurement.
{"formula": "YZnSbO", "space_group": "P4/nmm", "property": "effective masses", "method": {"name": "r²SCAN without spin–orbit coupling or phonons, as the bare bands' conductivity masses, averaged over each edge's carriers at 300 K", "program": "The DFT code and BoltzTraP2 26.3.1", "known_error": "In our tests against HSE06 with spin–orbit coupling, r²SCAN's mean masses were 8% off for the electrons of 12 semiconductors and 13% off for the holes of nine, which were mostly too light."}, "notes": ["A carrier's mass is the harmonic mean over directions.", "The distance to the next band is the least at one k-point, among the states within 0.1 eV of the edge.", "Spin–orbit coupling on its heavy atoms can change the masses markedly.", "Coordinates of k are in the reciprocal axes of the conventional cell.", "The remaining notes are on the crystal's structure and ground state.", "With spin–orbit coupling a gap in r²SCAN is usually too narrow, so it needn't be nearer the real one than the gap without."], "caution": "Some of these results are doubtful; see the notes after them.", "structure": {"origin_choice": 2, "cell": {"a": 4.068, "c": 9.431}, "sites": [["Y", "2c", 0.25, 0.25, 0.3916], ["Zn", "2a", 0.75, 0.25, 0], ["Sb", "2c", 0.25, 0.25, 0.8122], ["O", "2b", 0.75, 0.25, 0.5]], "relaxed_in": "r²SCAN", "starting_structure": "a calculated one from the Alexandria database"}, "values": {"electron_mass_mₑ": 0.95, "electron_masses_by_direction_mₑ": {"in the ab plane": 0.85, "along c": 1.3}, "electron_density_of_states_mass_mₑ": 1.5, "effective_density_of_conduction_states_at_300_K_per_cm3": 4.5e+19, "conduction_bottom_at": "M", "distance_to_the_next_conduction_band_eV": 0.0, "hole_mass_mₑ": 0.33, "hole_masses_by_direction_mₑ": {"in the ab plane": 0.23, "along c": 2.3}, "hole_density_of_states_mass_mₑ": 2.1, "effective_density_of_valence_states_at_300_K_per_cm3": 7.7e+19, "valence_top_at": "near k = (0.27, 0, 0)", "distance_to_the_next_valence_band_eV": 0.0}, "ground_state": {"method": "r²SCAN", "program": "dft", "energy_above_hull_meV_per_atom": 13, "magnetic_order": "none"}, "notes_on_the_results": {"notes": ["Two bands meet at the conduction bottom, to within 5 meV.", "With spin–orbit coupling the valence top is at Γ, so the holes' masses may differ from these.", "The remaining notes are on the crystal's structure and ground state.", "In r²SCAN, a gap as narrow as this crystal's is often half the real one, or less."]}, "run_times": {"this_property": ["r²SCAN single point with band energies, 2 runs (8 atoms, 144 k-points): 8 s (bands at 1 k-point) and 10 s (bands at 40 k-points) on 4 vCPUs (AMD EPYC).", "r²SCAN single point with band energies, 5 runs (8 atoms, 144 k-points): from 8 s (bands at 254 k-points) to 15 s (bands at 320 k-points) on 16 vCPUs (AMD EPYC), summing to 55 s.", "BoltzTraP2, band interpolation and Boltzmann transport (8 atoms, 6 bands, 683 irreducible k-points): 21 s on 4 vCPUs (AMD EPYC).", "Together these used 17 vCPU-minutes."]}}